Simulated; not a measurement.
{"formula": "Be2Ge2AsP3", "space_group": "C2", "property": "point defect", "of": {"defect": "V on Ge's site"}, "method": {"name": "HSE06 supercell at one k-point, with the atoms held where r²SCAN left them after a search in PBEsol, and corrected for its size", "program": "VASP 6.6.1, with our DFT code for the band gap and the permittivities, and pydefect 0.10.1 for the correction", "known_error": "Twelve levels of V to Ni in five semiconductors, none an oxide or halide, lay 0.2 eV too near the valence band on average and up to 0.75."}, "notes": ["Charges from +1 to −3 were calculated, in a supercell of 48 atoms whose images lie 9.8 Å apart. There, at one mean-value k-point, away from Γ, VASP relaxed 26 defect structures with PBEsol, and then, with r²SCAN, the best at each charge that the defect held. A relaxation stops, often at its first step in the second functional, once it is predicted to gain under 4 meV more in the first or 8 meV in the second, and that gain is counted. One that runs out of steps may have up to 50 meV left. The size correction (after Kumagai and Oba) uses a static permittivity of 11.0 to 11.3 by axis.", "VASP then ran HSE06 on four of the defect's structures and on the perfect cell, with the atoms held. Those are the states that were stable in r²SCAN or might become so, with any other spin that lay lowest in PBEsol but that neither of the two could hold, and the hybrid hasn't tested any other charge. The valence-band top is the perfect cell's highest level, moved by r²SCAN's step from its k-point to the true top, and the gap of 1.5 eV is HSE06's by our DFT code.", "Where V has a partly filled d or f shell, its levels are less sure, since its structures and spins come from semilocal functionals, and a hybrid too can misplace such a shell.", "Only the nearest neighbours are listed, so longer bonds may be left out."], "structure": {"cell": {"a": 11.739, "b": 5.235, "c": 5.241, "beta": 116.47}, "sites": [["Be", "4c", 0.1283, 0, 0.87], ["Ge", "4c", 0.1265, 0.513, 0.3815], ["As", "2a", 0, 0.2265, 0], ["P", "2b", 0, 0.7838, 0.5], ["P", "4c", 0.2499, 0.2571, 0.7739]], "relaxed_in": "r²SCAN", "starting_structure": "a calculated one from the Open Quantum Materials Database"}, "values": {"host_band_gap_eV": 1.48, "stable_charges": [0, -1], "transition_levels": [{"charges": "0/-1", "above_valence_band_eV": 0.35, "below_conduction_band_eV": 1.13}]}, "ground_state": {"method": "r²SCAN", "program": "our DFT code", "energy_above_hull_meV_per_atom": 4, "magnetic_order": "none"}, "notes_on_the_results": {"notes": ["As the Fermi level rises through the gap, the defect's charge goes from 0 to −1. (0/−1) lies 0.35 eV above the valence-band top and 1.13 eV below the conduction-band bottom. No positive state was found to be stable in the gap (though the crossing (+1/0) lies only 0.34 eV inside the valence band).", "Counting from the valence-band top, the study from r²SCAN's energies, in the same gap, has (0/−1) at 0.63 eV.", "At a charge of 0, with one unpaired electron and 79% of the atoms' spin on one V, it has 3 P at 2.32 Å and 1 As at 2.40 Å, where Ge had 3 P at 2.33 Å and 1 As at 2.41 Å. At a charge of −1, with two unpaired electrons and 88% of the atoms' spin on one V, it has 3 P at 2.36 Å and 1 As at 2.44 Å, where Ge had 3 P at 2.33 Å and 1 As at 2.41 Å.", "In HSE06 some of the charge is in a band at a charge of −3, so that state is left out.", "The remaining notes are on the crystal's structure and ground state.", "At its size, the gap in r²SCAN is typically 20 to 40% too narrow, by our tests, and can be under half the real one."]}, "run_times": {"this_property": ["Our DFT code, r²SCAN single point, 2 runs (8 atoms): 6 s (72 k-points) and 11 s (245 k-points) on 4 vCPUs (AMD EPYC).", "Our DFT code, HSE06 single point with band energies (8 atoms, 5×5×5 k-mesh, bands at 3 k-points): 60 s on 16 vCPUs (AMD EPYC).", "Our DFT code, r²SCAN single point with band energies (8 atoms, 128 k-points, bands at 4 k-points): 6 s on 4 vCPUs (AMD EPYC 9R45).", "Our DFT code, r²SCAN DFPT Γ-point phonons, permittivity and Born charges with their ground state (8 atoms, 147 k-points, 9×9×9 k-mesh for the density and further k-points of its own for the field's response): 51 s on 16 vCPUs (AMD EPYC).", "pydefect, finite-size charge corrections, 32 runs: 2 to 4 s each on 4 vCPUs, summing to 85 s.", "Its runs, timed or not, include those on the perfect crystal, and the semilocal search for the defect's structures."]}}